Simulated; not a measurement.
{"formula": "Mg2TiO4", "space_group": "Imma", "property": "Raman spectrum", "method": {"name": "harmonic modes at Γ, from force constants, Born charges and Raman tensors by perturbation theory in r²SCAN, with Placzek's formula for a powder's areas at 532 nm and 300 K, off resonance", "program": "The DFT code, with our own scripts for the modes, their symmetries and their areas", "known_error": "In our tests on 40 insulators, half of 110 measured Raman lines were met within 1.4%, and nine in ten within 7%; the line of largest area was the one that is measured strongest in 8 of 10 crystals (whose spectra we took from memory), and no efficiency was set against a measured one."}, "notes": ["Strongest means of largest area. Widths aren't calculated, and a narrow line may stand taller.", "Only a few kinds of bond are examined in naming a mode's motion, so it may also stretch others.", "The remaining notes are on the crystal's structure and ground state.", "In a wide-gap oxide of Ti, V, Nb, Ta, Mo or W, the gap in r²SCAN is typically 0 to 15% below the measured edge of absorption, by our tests."], "caution": "Some of these results are doubtful; see the notes after them.", "structure": {"cell": {"a": 5.932, "b": 5.97, "c": 8.461}, "sites": [["Mg", "4c", 0.25, 0.25, 0.25], ["Mg", "4e", 0, 0.25, 0.636], ["Ti", "4a", 0, 0, 0], ["O", "8h", 0, 0.0147, 0.2272], ["O", "8i", 0.2247, 0.25, 0.0021]], "relaxed_in": "r²SCAN", "starting_structure": "a calculated one from the Materials Project"}, "values": {"lines_allowed_by_symmetry": 15, "strongest_line_cm-1": 702, "strongest_line_percent_of_area": 29, "strongest_line_efficiency_1e-9_per_cm_per_sr": 89, "total_efficiency_1e-9_per_cm_per_sr": 310, "lines": [{"frequency_cm-1": 275, "symmetry": "Ag", "area_percent_of_strongest": 41, "kinetic_energy_and_motion": "Mg 55%, O 45%"}, {"frequency_cm-1": 276, "symmetry": "B2g", "area_percent_of_strongest": 4, "kinetic_energy_and_motion": "Mg 50%, O 50%"}, {"frequency_cm-1": 280, "symmetry": "B3g", "area_percent_of_strongest": 28, "kinetic_energy_and_motion": "Mg 64%, O 36%"}, {"frequency_cm-1": 340, "symmetry": "B2g", "area_percent_of_strongest": 3, "kinetic_energy_and_motion": "O 70%, Mg 30%"}, {"frequency_cm-1": 343, "symmetry": "B1g", "area_percent_of_strongest": 9, "kinetic_energy_and_motion": "O 100%"}, {"frequency_cm-1": 392, "symmetry": "B1g", "area_percent_of_strongest": 61, "kinetic_energy_and_motion": "O 100%; stretches Ti–O"}, {"frequency_cm-1": 401, "symmetry": "B3g", "area_percent_of_strongest": 2, "kinetic_energy_and_motion": "O 93%; stretches Ti–O"}, {"frequency_cm-1": 409, "symmetry": "Ag", "area_percent_of_strongest": 26, "kinetic_energy_and_motion": "O 70%, Mg 30%"}, {"frequency_cm-1": 484, "symmetry": "B2g", "area_percent_of_strongest": 5, "kinetic_energy_and_motion": "O 83%, Mg 17%; stretches Mg–O"}, {"frequency_cm-1": 531, "symmetry": "B3g", "area_percent_of_strongest": 5, "kinetic_energy_and_motion": "O 74%, Mg 26%; stretches Mg–O"}, {"frequency_cm-1": 536, "symmetry": "Ag", "area_percent_of_strongest": 43, "kinetic_energy_and_motion": "O 89%; stretches Mg–O and Ti–O"}, {"frequency_cm-1": 551, "symmetry": "B2g", "area_percent_of_strongest": 5, "kinetic_energy_and_motion": "O 97%; stretches Mg–O"}, {"frequency_cm-1": 586, "symmetry": "Ag", "area_percent_of_strongest": 18, "kinetic_energy_and_motion": "O 96%; stretches Mg–O"}, {"frequency_cm-1": 670, "symmetry": "B3g", "area_percent_of_strongest": 1, "kinetic_energy_and_motion": "O 98%; stretches Ti–O"}, {"frequency_cm-1": 702, "symmetry": "Ag", "area_percent_of_strongest": 100, "kinetic_energy_and_motion": "O 100%; stretches Ti–O and Mg–O"}], "optical_modes_by_where_symmetry_allows_them": {"Raman": "5Ag + 2B1g + 4B2g + 4B3g", "infrared": "8B1u + 6B2u + 6B3u", "neither Raman nor infrared": "4Au"}, "mean_electronic_permittivity": 3.87}, "ground_state": {"method": "r²SCAN", "program": "dft", "energy_above_hull_meV_per_atom": 26, "magnetic_order": "none"}, "notes_on_the_results": {"notes": ["In the vibration at 702 cm⁻¹, with the largest move of an atom taken as 0.1 Å, the first-order changes of length include +0.06 to +0.09 Å for Ti–O (1.92 to 2.00 Å long, and changing most at 1.92) and −0.09 to +0.02 Å for Mg–O (1.96 to 2.10 Å long, and changing most at 1.96).", "For the three strongest lines, the sites with at least 15% of the kinetic energy are: O2 (50%) and O1 (50%) in the Ag line at 702 cm⁻¹; O2 (96%) in the B1g line at 392 cm⁻¹; O1 (47%) and O2 (42%) in the Ag line at 536 cm⁻¹. An element's sites are numbered in the structure's order.", "The lowest frequency is too near zero to tell whether the crystal would distort, since for such a vibration a real one under 40 cm⁻¹ can't be told from an imaginary one.", "An imaginary mode, B2u at 37i cm⁻¹, isn't Raman-active, and so isn't among the lines.", "Its harmonic spectrum, by frozen waves, has a mode of 37i cm⁻¹ at Γ, so the crystal may distort at 0 K, and all of this is for the undistorted structure.", "The remaining notes are on the crystal's structure and ground state.", "Another structure of this formula, one from the Materials Project in space group P4_122, lies 21 meV per atom below the crystal."]}, "run_times": {"this_property": ["r²SCAN DFPT Γ-point phonons, permittivity and Born charges with their ground state (14 atoms, 4×4×4 k-mesh, further k-points of its own for the field's response): 26 s on 16 vCPUs (AMD EPYC).", "r²SCAN DFPT Γ-point phonons with their ground state (14 atoms, 6×6×6 k-mesh): 38 s on 16 vCPUs (AMD EPYC).", "r²SCAN DFPT Raman tensors and χ⁽²⁾ with their ground state (14 atoms, 3×3×3 k-mesh, 4×4×4 k-mesh for the density and further k-points of its own for the field's response): 83 s on 16 vCPUs (Intel Xeon).", "Together these used 39 vCPU-minutes."]}}